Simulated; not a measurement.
{"formula": "Sc2Ta3Ge4", "space_group": "P2_1/c", "property": "Bader charges", "method": {"name": "r²SCAN, with Bader's analysis of the density", "program": "our DFT code", "known_error": "In our tests on over 100 crystals, our DFT code's and VASP's mean charges of an element differed by 0.01 e in the median, and by about 0.3 e at most, in perchlorates, where our DFT code's match a calculation with all the electrons."}, "notes": ["Sites are numbered by element in the order of the structure's list, and are given only where an element's atoms differ by 0.05 e or more.", "A Bader charge is not an oxidation state: in a salt it's usually smaller, and in an alloy it also counts how the atoms share the space.", "Our own script averages the atoms' charges, and gives any maximum of the density on a bond between two like atoms of a non-metal or metalloid to those atoms.", "Electrons between the atoms, as in an electride, count as an atom's unless the density has a maximum there.", "The values leave out spin–orbit coupling."], "structure": {"cell": {"a": 6.987, "b": 6.986, "c": 6.823, "beta": 109.66}, "sites": [["Sc", "4e", 0.3151, 0.1711, 0.4449], ["Ta", "2a", 0, 0, 0], ["Ta", "4e", 0.2465, 0.6789, 0.2557], ["Ge", "4e", 0.019, 0.1325, 0.636], ["Ge", "4e", 0.4191, 0.5299, 0.6504]], "relaxed_in": "r²SCAN", "starting_structure": "a calculated one from the Alexandria database"}, "values": {"mean_charges_e": {"Sc": 1.5, "Ta": 0.78, "Ge": -1.34}, "charges_of_unlike_sites_e": {"Ta1": 0.7, "Ta2": 0.82, "Ge1": -1.28, "Ge2": -1.39}, "mean_basin_volumes_Å3": {"Sc": 11.4, "Ta": 16.6, "Ge": 21.1}}, "ground_state": {"method": "r²SCAN", "program": "our DFT code", "energy_above_hull_meV_per_atom": 0, "magnetic_order": "none"}, "run_times": {"this_property": ["Our DFT code, r²SCAN single point with Bader charges (18 atoms, 280 k-points): 33 s on 16 vCPUs (AMD EPYC)."]}}